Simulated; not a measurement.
{"formula": "Hf2(CN2)N2", "space_group": "P-3m1", "property": "point defect", "of": {"defect": "interstitial Hf"}, "method": {"name": "HSE06 supercell at one k-point, with the atoms held where r²SCAN left them after a search in PBEsol, and corrected for its size", "program": "VASP 6.6.1, with our DFT code for the band gap and the permittivities, and pydefect 0.10.1 for the correction", "known_error": "This sort of defect wasn't checked systematically, but donors' levels deeper than 0.1 eV were 0.3 eV from measured ones on average, and anion vacancies' 0.5 eV."}, "notes": ["Charges from +4 to −4 were calculated, in a supercell of 63 atoms whose images lie 10.1 Å apart. There, at one mean-value k-point, away from Γ, VASP relaxed 22 defect structures with PBEsol, and then, with r²SCAN, the best at each charge that the defect held. A relaxation stops, often at its first step in the second functional, once it is predicted to gain under 4 meV more in the first or 8 meV in the second, and that gain is counted. One that runs out of steps may have up to 50 meV left. The size correction (after Kumagai and Oba) uses a static permittivity of 16.9 to 18.3 by axis.", "Each charge's spin was chosen at a k-point that splits degenerate levels, and in PBEsol unless another came close there, so a higher one may be the true one. Only its likeliest places were calculated, so a lower one may have been missed. Only the nearest neighbours are listed, so longer bonds may be left out.", "The remaining notes are on the crystal's structure and ground state.", "The gap in r²SCAN is typically 20 to 30% too narrow, by our tests."], "caution": "Some of these results are doubtful; see the notes after them.", "structure": {"cell": {"a": 3.515, "c": 8.04}, "sites": [["Hf", "2d", "1/3", "2/3", 0.3358], ["C", "1a", 0, 0, 0], ["N", "2c", 0, 0, 0.1524], ["N", "2d", "1/3", "2/3", 0.6057]], "relaxed_in": "r²SCAN", "starting_structure": "a calculated one, made by putting other elements into a structure from the Materials Project or the Crystallography Open Database and relaxing it with the learned potential PET-OMat"}, "values": {"host_band_gap_eV": 3.54, "stable_charges": [4, 2, 0, -1, -2], "transition_levels": [{"charges": "+4/+2", "above_valence_band_eV": 1.44, "below_conduction_band_eV": 2.1}, {"charges": "+2/0", "above_valence_band_eV": 1.99, "below_conduction_band_eV": 1.55}, {"charges": "0/-1", "above_valence_band_eV": 2.92, "below_conduction_band_eV": 0.63}, {"charges": "-1/-2", "above_valence_band_eV": 3.11, "below_conduction_band_eV": 0.44}]}, "ground_state": {"method": "r²SCAN", "program": "our DFT code", "energy_above_hull_meV_per_atom": 0, "magnetic_order": "none"}, "notes_on_the_results": {"notes": ["VASP then ran HSE06 on eight of the defect's structures and on the perfect cell, with the atoms held. Those are the states that were stable in r²SCAN or might become so, with any other spin that lay lowest in PBEsol but that neither of the two could hold, and the hybrid hasn't tested any other charge. The valence-band top is the perfect cell's highest level, moved by r²SCAN's step from its k-point to the true top, and the gap of 3.5 eV is HSE06's by our DFT code. These values leave out spin–orbit coupling, which hardly changes the ground state's gap.", "As the Fermi level rises through the gap, the defect's charge goes from +4 to +2, then 0, then −1, then −2. (+4/+2) lies 1.44 eV above the valence-band top and 2.10 eV below the conduction-band bottom. It takes more than one electron at once (negative U), and there the charge +3 lies 0.54 eV higher. (+2/0) lies 1.99 eV above the valence-band top and 1.55 eV below the conduction-band bottom. It takes more than one electron at once (negative U), and there the charge +1 lies 0.21 eV higher. (0/−1) lies 2.92 eV above the valence-band top and 0.63 eV below the conduction-band bottom. (−1/−2) lies 3.11 eV above the valence-band top and 0.44 eV below the conduction-band bottom.", "Counting from the valence-band top, the study from r²SCAN's energies, in the same gap, has (+4/+2) at 1.41 eV; (+2/0) at 1.92 eV; (0/−1) at 2.78 eV; (−1/−2) at 3.08 eV; (−2/−3) at 3.47 eV.", "At a charge of +4, it has 5 N at 2.00 to 2.22 Å, and 2 Hf atoms have moved 0.8 to 1.0 Å away from it. At a charge of +2, it has 4 N at 2.10 to 2.25 Å and 3 C at 2.16 to 2.38 Å, and one C atom has moved 0.8 Å off its site. At a charge of 0, it has 3 C at 2.14 to 2.32 Å, 4 N at 2.16 to 2.28 Å and 2 Hf at 2.94 Å. At a charge of −1, with one unpaired electron and 45% of the atoms' spin on one C, it has 3 C at 2.14 to 2.45 Å, 5 N at 2.15 to 2.43 Å and 2 Hf at 2.96 Å, and one C atom has moved 0.8 Å away from it. At a charge of −2, it has 5 N at 2.08 to 2.40 Å and 3 C at 2.14 to 2.41 Å, and one C atom has moved 1.0 Å away from it.", "At a charge of −3 at least one starting structure didn't settle, or rearranged the whole cell, and is left out. Where Hf has a partly filled d or f shell, its levels are less sure, since its structures and spins come from semilocal functionals, and a hybrid too can misplace such a shell.", "The charge −1 is stable by only 0.09 eV, which is within this method's error, so it may not be stable at all. HSE06 often makes so wide a gap too narrow, by a few tenths of an eV or, in the widest, by over 2 eV, so levels may lie further from one edge or both than is given, and one just inside the true gap may be missed."]}, "run_times": {"this_property": ["Our DFT code, r²SCAN single point (7 atoms, 144 k-points): 6 s on 4 vCPUs (AMD EPYC).", "Our DFT code, HSE06 single point with band energies (7 atoms, 144 k-points, bands at 1 k-point): 23 s on 16 vCPUs (AMD EPYC).", "Our DFT code, r²SCAN single point with band energies (7 atoms, 243 k-points, bands at 4 k-points): 6 s on 4 vCPUs (AMD EPYC).", "Our DFT code, r²SCAN DFPT Γ-point phonons, permittivity and Born charges with their ground state (7 atoms, 144 k-points, further k-points of its own for the field's response): 16 s on 16 vCPUs (AMD EPYC).", "pydefect, finite-size charge corrections, 40 runs: 2 to 3 s each on 4 vCPUs, summing to 89 s.", "Its runs, timed or not, include those on the perfect crystal, and the semilocal search for the defect's structures."]}}